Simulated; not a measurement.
{"formula": "Ga2AlTe3", "space_group": "C2/m", "property": "dielectric response", "method": {"name": "r²SCAN perturbation theory for the field, and r²SCAN+rVV10 finite displacements for the vibrations, at 0 K", "program": "dft", "known_error": "In our tests against measurements, in r²SCAN, electronic permittivities of main-group and closed-shell compounds were typically 4% too high (65 crystals), and static ones under 20 were 4% off (85, mostly measured at room temperature)."}, "notes": ["The indices and the reflectance, at normal incidence, hold well below the gap and above the vibrations, and the polarisability is by Clausius and Mossotti's relation. A single permittivity is a mean over directions, and the single index and the reflectance follow from the mean electronic permittivity. The principal indices are listed lowest first, and the birefringence is their spread.", "Tensors have x along a and y in the plane of a and b, and a Born tensor is that of the atom at its site's listed position, with a row for each direction of the field. An element's sites are numbered in the structure's order.", "The listed frequencies are harmonic, at Γ and transverse, with each degenerate set given once. Stability away from Γ wasn't calculated.", "The values leave out spin–orbit coupling.", "The remaining notes are on the crystal's structure and ground state.", "The gap in r²SCAN+rVV10 is typically 20 to 30% too narrow, by our tests."], "structure": {"cell": {"a": 17.776, "b": 4.091, "c": 10.638, "beta": 106.62}, "sites": [["Ga", "4i", 0.0625, 0, 0.0847], ["Ga", "4i", 0.3576, 0, 0.5861], ["Al", "4i", 0.2568, 0, 0.7044], ["Te", "4i", 0.0433, 0, 0.3246], ["Te", "4i", 0.342, 0, 0.3282], ["Te", "4i", 0.3471, 0, 0.9498]], "relaxed_in": "r²SCAN+rVV10", "starting_structure": "a calculated one, made by putting other elements into a structure from the Materials Project or the Crystallography Open Database and relaxing it with the learned potential PET-OMat"}, "values": {"static_permittivity": 9.94, "electronic_permittivity": 7.98, "ionic_permittivity": 1.96, "refractive_index": 2.82, "principal_refractive_indices": [2.565, 2.943, 2.949], "birefringence": 0.384, "reflectance_below_the_gap": 0.228, "electronic_polarisability_Å3_per_formula_unit": 30.9, "static_permittivity_tensor": [[7.9, 0, 1.9], [0, 11.3, 0], [1.9, 0, 10.6]], "electronic_permittivity_tensor": [[7.03, 0, 0.86], [0, 8.66, 0], [0.86, 0, 8.25]], "born_charges_e": [{"site": "Ga1", "mean": 1.7, "tensor": [[1.16, 0, 0.4], [0, 2.13, 0], [0.4, 0, 1.81]]}, {"site": "Ga2", "mean": 1.52, "tensor": [[0.52, 0, 0.47], [0, 2.08, 0], [0.35, 0, 1.95]]}, {"site": "Al", "mean": 1.77, "tensor": [[1.42, 0, 0.71], [0, 2.22, 0], [0.83, 0, 1.66]]}, {"site": "Te1", "mean": -1.67, "tensor": [[-0.9, 0, -0.58], [0, -2.18, 0], [-0.16, 0, -1.94]]}, {"site": "Te2", "mean": -1.55, "tensor": [[-0.82, 0, -0.48], [0, -2.1, 0], [-0.45, 0, -1.75]]}, {"site": "Te3", "mean": -1.76, "tensor": [[-1.39, 0, -0.52], [0, -2.15, 0], [-0.97, 0, -1.73]]}], "infrared_active_frequencies_cm-1": [44, 52, 72, 90, 94, 115, 144, 162, 167, 179, 197, 211, 268, 306, 379], "permittivity_that_each_adds": [0.0, 0.0, 0.0, 0.02, 0.07, 0.04, 0.48, 0.03, 0.57, 0.0, 0.21, 0.08, 0.28, 0.14, 0.04], "other_optical_frequencies_cm-1": [42, 44, 52, 60, 66, 72, 78, 110, 117, 159, 165, 167, 182, 208, 269, 269, 314, 378], "highest_polar_longitudinal_frequency_cm-1": 382}, "ground_state": {"method": "r²SCAN+rVV10", "program": "dft", "energy_above_hull_meV_per_atom": 0, "magnetic_order": "none"}, "notes_on_the_results": {"notes": ["Light that passes straight through the layers has indices of 2.943 and 2.948, which differ by 0.005.", "For a field straight across the layers the static permittivity is 6.93. Of the 1.96 that the ions add to the mean permittivity, 0.57 comes from the vibration at 167 cm⁻¹ (kinetic energy 65% Ga and 35% Te), 0.48 from that at 144 cm⁻¹ (51% Te and 49% Ga) and 0.28 from that at 268 cm⁻¹ (84% Al and 16% Te). The polar vibrations' mean frequency, weighted by what each adds and taken over inverse squares, is 176 cm⁻¹. That leaves out those under 115 cm⁻¹, which together add only 0.09.", "The lowest optical vibration's kinetic energy is 73% Te and 22% Ga, and the highest one's 84% Al and 12% Ga.", "The structure's symmetry forbids piezoelectricity."]}, "run_times": {"this_property": ["r²SCAN+rVV10 finite-difference Γ-point phonons with their ground state (12 atoms, 60 k-points): 2.0 min on 16 vCPUs (AMD EPYC).", "r²SCAN DFPT permittivity and Born charges with their ground state (12 atoms, 60 k-points, further k-points of its own for the field's response): 7.9 min on 4 vCPUs (Intel Xeon Platinum 8124M).", "Together these used 64 vCPU-minutes."]}}